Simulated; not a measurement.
{"formula": "Zr3O", "space_group": "P6_322", "property": "surface energy and work function", "of": {"face": "(0 0 0 1)", "terminations": ["3 Zr, with O at 1.30 Å beneath it as cut", "O, with 3 Zr at 1.30 Å beneath it as cut"]}, "method": {"name": "r²SCAN on a slab", "program": "dft", "known_error": "In our r²SCAN tests, work functions were 0.2 eV too low on average and up to 0.7 (37 faces of 16 crystals), and five elements' mean surface energies within 21% of measurement; compounds' are untested."}, "notes": ["The surface stress is rough: in our test on one face of a metal, it went from 0.8 to 1.9 N/m with the mesh and the thickness.", "The cut breaks 32.6 Zr–Zr (3.17 to 3.23 Å) and 10.9 Zr–O (2.27 Å) bonds per nm², for the two new faces together.", "The slab's two sides differ, so its energy and stress are their means, and any pair of numbers is in the order of the terminations.", "The slab is bare and stoichiometric. A learned potential (PET-OMat) chose its cut and starting positions, from which r²SCAN relaxed it, with its middle held. A reconstruction may have been missed, and no other thickness was tried.", "The remaining notes are on the crystal's structure and ground state.", "A real form can lie above another if it is made at high pressure or temperature. DFT can also misrank two forms, as r²SCAN puts rutile above anatase, and hcp Co above bcc."], "values": {"mean_surface_energy_J_per_m2": 1.86, "work_function_eV": [4.3, 3.92], "mean_tensile_surface_stress_averaged_over_directions_N_per_m": 0.8, "outer_atoms_move_out_from_slab_middle_A": [{"Zr": -0.07}, {"O": -0.36}]}, "structure": {"cell": {"a": 5.65, "c": 5.197}, "sites": [["Zr", "6g", 0.3399, 0, 0], ["O", "2c", "1/3", "2/3", 0.25]], "relaxed_in": "r²SCAN", "starting_structure": "a calculated one from the Materials Project", "slab": {"atoms": 24, "thickness_A": 15.6, "surface_cell": {"a": 5.65, "b": 5.65, "gamma": 120.0}}}, "ground_state": {"method": "r²SCAN", "program": "dft", "energy_above_hull_meV_per_atom": 7, "magnetic_order": "none"}, "notes_on_the_results": {"notes": ["Another cut of this face gives 1.85 J/m².", "The remaining notes are on the crystal's structure and ground state.", "The crystal lies 7 meV per atom above another structure of this formula, a measured one (COD 1535864) in space group R-3c."]}, "run_times": {"this_property": ["The learned potential PET-OMat, first guess at the structure, which DFT may not use (8 atoms): 11 s on 4 vCPUs (Intel Xeon).", "The learned potential PET-OMat, screening and relaxations of candidate slabs, 3 runs (at most 112 atoms): from 32 s (1 face) to 4.1 min (13 faces) on 16 vCPUs, summing to 5.6 min.", "r²SCAN relaxation in a fixed cell, 6 runs (cell with vacuum): from 26 s (24 atoms, 49 k-points, 5 steps) to 4.8 min (80 atoms, 15 k-points, 7 steps) on 16 vCPUs (AMD EPYC), summing to 10 min.", "r²SCAN single point, 8 runs: from 36 s (24 atoms, 110 k-points, cell with vacuum) to 5.2 min (80 atoms, 32 k-points, cell with vacuum) on 16 vCPUs, summing to 14 min.", "r²SCAN single point, 3 runs (8 atoms): from 23 s (1,300 k-points) to 94 s (1,728 k-points) on 4 vCPUs (AMD EPYC), summing to 3.3 min.", "Together these used 8.3 vCPU-hours.", "These runs were for 6 cuts of its faces together."]}}